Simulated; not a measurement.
{"subject": "A step of wet etching: the Si–Ge bond of Si(GeH₃)₂F–GeH₃, attacked in water by HO₂⁻, as an oxidant, with 3 further water molecules", "context": "The cluster is a free molecule that stands for one site of SiGe, with no lattice to hold it. The etchant is met in the SC-1 clean. Clusters and etchants are crossed systematically, so this needn't be a workable etch, and one step's rate isn't a film's etch rate.", "cluster_smiles": "F[Si:1]([GeH3])([GeH3])[GeH3:2]", "etchant_smiles": "[O-:3][OH:4]", "numbered_atoms": "1 is the centre, 2 leaves it, and 3 or an atom like it attacks, and parts from 4. Protons on N, O, S and halogens are free to move, so the names are of the starting forms.", "total_charge": -1, "method": {"search": "A learned potential (OrbMol-v2), with a correction for the solvent that we fitted to DFT, searched at random for the complexes, intermediates and saddles, with protons passing directly or by way of the other molecules. It kept only paths on which the named etchant breaks the named bond, though a water may bind the centre too, and which leave the cluster's other bonds whole. So an attack by another of the molecules, on another bond or on a capping group may be faster. Most of that search ran on a quicker network that we taught to copy the potential, which then refined the lowest. All structures are closed shells, so no path by way of radicals, or of the solid's own electrons and holes, was searched.", "structures_and_vibrations": "B3LYP-D4 in PySCF, in a C-PCM continuum of water with SMD's radii (but at least 2 Å for metals), then converged the lowest candidates, followed each saddle downhill to both its ends by relaxations in short steps, and gave the vibrations, by differences of its forces. Its basis is def2-SVP on H to F, and def2-TZVP on heavier atoms without the main groups' f functions, with diffuse functions on N, chalcogens and halogens. Every structure, vibration and energy here is from DFT or beyond. ", "energies": "Final energies are single points by PySCF, in the def2-TZVPD basis with density fitting, in SMD's continuum of water at 25 °C, with SMD18's radii for Br and I and at least 2 Å for each metal. Elements past Kr have def2's scalar-relativistic core potentials, and there is no other relativity, no spin–orbit coupling and no counterpoise correction. The second continuum is C-PCM, with 1.2 times the van der Waals radii (1.32 Å for H, and at least 2.4 Å for metals) and no surface tensions. The values in a vacuum are on the same structures. There most ions with two or more negative charges don't bind their last electrons, which only the basis holds in. CCSD(T) is a composite estimate of its basis limit in a vacuum, with ωB97M-V's solvation energy added: Hartree–Fock in quadruple zeta, MP2's correlation extrapolated from triple and quadruple zeta (both by PySCF), and Psi4's DLPNO-CCSD(T) less its local MP2 in triple zeta, with its normal cut-offs, but for a tight one on pairs and looser ones on triples. The bases are jun-cc-pV(n+d)Z for H, B to F and Al to Cl, cc-pwCVnZ for the d block, and aug-cc-pwCVnZ less its highest diffuse shell for the heavier p block, with core potentials from Cu on. The d block's outer cores and the heavier p block's d shells are correlated, and other cores are frozen. On 14 small reactions of ours, the local approximation was 0.014 eV (0.6% of their mean size) from canonical CCSD(T) on average, and at most 0.04 eV (3%), and bound every complex a little too weakly.", "charges_and_bond_orders": "Charges, Wiberg's bond orders (both in intrinsic atomic orbitals) and frontier levels are ωB97M-V's in SMD. Atoms are numbered by their lines in that point's own structure, and angles are in degrees.", "free_energies": "A free energy adds to each method's energy the zero-point and thermal terms of a rigid rotor and harmonic oscillator, with Grimme's free-rotor entropy for soft modes, at 1 mol/L. Each state is the lowest arrangement that was found for it, with no symmetry number or entropy of conformers, so values are for one bond. Changes of conformer and of hydrogen bonds, the moves of protons away from an intermediate's centre or within the reactants' and products' complexes, and a metal's uptake of water are all taken to be fast.", "barriers_and_rates": "The barrier is the largest rise in free energy along the path, from the separate reactants, their complex, or any intermediate that is reached before that rise's top. B3LYP-D4, with estimated thermal terms, judges which minima off the path are so reached. But where such a minimum seemed deep enough to raise the barrier, and its way in lay within about 30 kJ/mol of that top, ωB97M-V at 25 °C settles it for all methods. Every method's barrier is along the path that is lowest by ωB97M-V, which needn't be its own lowest. Rates are Eyring's, with no tunnelling or recrossing. The continuum is that of pure water at 25 °C at every temperature, which is a rough stand-in for a hot or concentrated bath, and its own entropy is counted in the energy. Bringing molecules together costs a gas's entropy here, so a barrier from the separate reactants probably grows too fast with temperature, by roughly 15 kJ/mol in 100 K, and these rates give no reliable activation energy. One sort of minimum off the path doesn't count towards the barrier: one with another of the molecules on its centre, if breaking the named bond from there was found to be clearly easier than returning to the path."}, "known_errors": "These calculations missed their check against measurements, in every method. On 31 measured rates of molecules in water, ωB97M-V's barriers are 13 kJ/mol (17%) off on average, which is over a hundredfold in rate. It orders 49 of 53 clearly different pairs of molecules' rates rightly, but its differences are about as far off as the measured ones are large. Against 19 etch rates of Si, Ge and their compounds, each taken as one site's barrier, it's 27 kJ/mol (30%) off, and orders only 16 of 21 clear pairs rightly, so it doesn't predict selectivities. Its 22 activation energies are 30 kJ/mol (51%) too low on average. No molecule tested an oxidation, fluoride's attack on Si, or any bond of Si or Ge but Si–O, and nothing tested HfO₂, ZrO₂, a low-k film or any III–V compound but AlN. For bonds of Ge, ωB97M-V rightly makes SiGe slower than Si in TMAH, but with a barrier 40 kJ/mol (46%) too high. That of Ge in H₂O₂ is 57 (83%) too high, which wrongly makes it slower than Si there, though it really etches far faster. In our oxidations by peroxides, ωB97M-V is on average 14 kJ/mol (about 12% of the barrier) above CCSD(T) at 100 highest saddles whose O–O is over 1.7 Å, by up to 49, but on average level with it at 292 shorter ones. So a barrier with a long O–O is probably too high, and its choice between two mechanisms with unlike O–O lengths is unreliable. The products' complex is the lowest oxidised form that was found, which may lie further steps beyond the last saddle. In our own tests, three new searches in place of the one, with an earlier and less thorough way of following them up, moved 102 barriers by 4 kJ/mol (6%) on average, 13 of them by over 10, and by at most 26. Converging and vibrating the structures again in a triple-zeta basis on every atom moved 21 smaller cases' barriers by 1.2 kJ/mol (1.4%) on average, and by at most 4. The forces leave out the grid's response. Adding it, on a finer grid, moved 34 structures' free energies by 0.3 kJ/mol on average (0.4% of a typical barrier), and by at most 3.", "separate_reactants": {"about": "The zero of every level is the cluster alone at 1 mol/L, and the etchant together with its waters at 1 mol/L, each in the continuum. The etchant's waters are arranged as in a further search, for forms with fewer hydrogen bonds, whose softer vibrations lower the free energy. ", "cluster": {"centre": "Si2", "centre's_charge": 0.66, "centre's_neighbours": [{"atoms": "Si2–Ge5", "group": "GeH₃, which leaves", "length_ang": 2.396, "bond_order": 0.96, "charge": 0.22}, {"atoms": "Si2–F1", "group": "F", "length_ang": 1.655, "bond_order": 0.59, "charge": -0.59, "hydrogen_bonds_accepted": 0, "angle_from_the_leaving_atom": 107}, {"atoms": "Si2–Ge3", "group": "GeH₃", "length_ang": 2.396, "bond_order": 0.96, "charge": 0.22, "angle_from_the_leaving_atom": 111}, {"atoms": "Si2–Ge4", "group": "GeH₃", "length_ang": 2.395, "bond_order": 0.96, "charge": 0.22, "angle_from_the_leaving_atom": 112}], "highest_filled_eV": -9.369, "lowest_empty_eV": 0.853}, "etchant_with_its_waters": {"molecules": "HO₂⁻ + 3 H₂O", "highest_filled_eV": -8.871}}, "mechanism": "oxidation in several steps", "lowest_path_found": [{"point": "the reactants' complex", "molecules": "Ge₃SiH₉F + HO₂⁻ + 3 H₂O", "free_energy_at_25_C_kJ_per_mol": {"ωB97M-V": 30.1, "PBE0-D3(BJ)": 35.7, "r²SCAN-D4": 32.7, "LC-ωPBE-D3(BJ)": 34.5, "ωB97M-V in C-PCM": 28.3}, "energy_without_thermal_terms_by_ωB97M-V_kJ_per_mol": -36.8, "centre": "Si2", "centre's_charge": 0.66, "centre's_neighbours": [{"atoms": "Si2–Ge5", "group": "GeH₃, which leaves", "length_ang": 2.393, "bond_order": 0.96, "charge": 0.22}, {"atoms": "Si2–F1", "group": "F", "length_ang": 1.684, "bond_order": 0.53, "charge": -0.62, "hydrogen_bonds_accepted": 0, "angle_from_the_leaving_atom": 102}, {"atoms": "Si2–Ge3", "group": "GeH₃", "length_ang": 2.392, "bond_order": 0.96, "charge": 0.23, "angle_from_the_leaving_atom": 116}, {"atoms": "Si2–Ge4", "group": "GeH₃", "length_ang": 2.396, "bond_order": 0.96, "charge": 0.23, "angle_from_the_leaving_atom": 117}]}, {"point": "held point 1", "what": "No clearly lower saddle was found for this part, in which Si2–O6 forms. So B3LYP-D4 held that bond at a series of lengths, and relaxed each structure from its neighbour, starting from an arrangement that the learned potential had searched for. This is that scan's highest point.", "scan's_lengths_ang": [1.88, 1.93, 2.08, 2.23, 2.4, 2.56, 2.72, 2.88, 3.04, 3.2, 3.36, 3.52, 3.69], "scan's_B3LYP-D4_energies_above_a_minimum_with_the_bond_whole_kJ_per_mol": [1.7, 1.8, 6.9, 14.4, 21.4, 27.5, 32.6, 36.1, 39.6, 43.3, 46.9, 50.1, 51.7], "free_energy_at_25_C_kJ_per_mol": {"ωB97M-V": 38.6, "PBE0-D3(BJ)": 39.5, "r²SCAN-D4": 37.2, "LC-ωPBE-D3(BJ)": 42.2, "ωB97M-V in C-PCM": 43.3}, "energy_without_thermal_terms_by_ωB97M-V_kJ_per_mol": -27.4, "centre": "Si2", "centre's_charge": 0.66, "centre's_neighbours": [{"atoms": "Si2–Ge5", "group": "GeH₃, which leaves", "length_ang": 2.4, "bond_order": 0.96, "charge": 0.21}, {"atoms": "Si2–F1", "group": "F", "length_ang": 1.657, "bond_order": 0.59, "charge": -0.6, "hydrogen_bonds_accepted": 0, "angle_from_the_leaving_atom": 107}, {"atoms": "Si2–Ge3", "group": "GeH₃", "length_ang": 2.396, "bond_order": 0.96, "charge": 0.22, "angle_from_the_leaving_atom": 111}, {"atoms": "Si2–Ge4", "group": "GeH₃", "length_ang": 2.402, "bond_order": 0.96, "charge": 0.22, "angle_from_the_leaving_atom": 113}, {"atoms": "Si2–O6", "group": "O(O)", "length_ang": 3.686, "bond_order": 0, "charge": -0.59, "hydrogen_bonds_accepted": 2, "angle_from_the_leaving_atom": 74}], "other_imaginary_modes_counted_as_real_per_cm": ["100i"]}, {"point": "intermediate 1", "what": "an adduct", "molecules": "Ge₃SiH₁₀O₂F⁻ + 3 H₂O", "free_energy_at_25_C_kJ_per_mol": {"ωB97M-V": -17.4, "PBE0-D3(BJ)": -5.9, "r²SCAN-D4": -14.4, "LC-ωPBE-D3(BJ)": -7.6, "ωB97M-V in C-PCM": -28.3}, "energy_without_thermal_terms_by_ωB97M-V_kJ_per_mol": -93.2, "centre": "Si2", "centre's_charge": 0.74, "centre's_neighbours": [{"atoms": "Si2–Ge5", "group": "GeH₃, which leaves", "length_ang": 2.403, "bond_order": 0.93, "charge": 0.18}, {"atoms": "Si2–F1", "group": "F", "length_ang": 1.793, "bond_order": 0.4, "charge": -0.68, "hydrogen_bonds_accepted": 0, "angle_from_the_leaving_atom": 89}, {"atoms": "Si2–Ge3", "group": "GeH₃", "length_ang": 2.402, "bond_order": 0.93, "charge": 0.18, "angle_from_the_leaving_atom": 119}, {"atoms": "Si2–Ge4", "group": "GeH₃", "length_ang": 2.408, "bond_order": 0.91, "charge": 0.17, "angle_from_the_leaving_atom": 121}, {"atoms": "Si2–O6", "group": "O(O)", "length_ang": 1.872, "bond_order": 0.45, "charge": -0.52, "hydrogen_bonds_accepted": 2, "angle_from_the_leaving_atom": 93}]}, {"point": "saddle 1", "what": "Between the two ends of its descents, Ge5–O6 forms, Si2–Ge5 breaks, O6–O7 breaks and H23 moves from O9 to O7.", "unstable_mode_per_cm": "418i", "that_mode_mostly_changes": ["O6–O7", "Ge5–O6"], "free_energy_at_25_C_kJ_per_mol": {"ωB97M-V": 14.7, "PBE0-D3(BJ)": 6.9, "r²SCAN-D4": -21.5, "LC-ωPBE-D3(BJ)": 38.9, "ωB97M-V in C-PCM": 2.0}, "energy_without_thermal_terms_by_ωB97M-V_kJ_per_mol": -56.2, "centre": "Si2", "centre's_charge": 0.89, "centre's_neighbours": [{"atoms": "Si2–Ge5", "group": "GeH₃, which leaves", "length_ang": 2.547, "bond_order": 0.65, "charge": 0.11}, {"atoms": "Si2–F1", "group": "F", "length_ang": 1.751, "bond_order": 0.42, "charge": -0.61, "hydrogen_bonds_accepted": 2, "angle_from_the_leaving_atom": 164}, {"atoms": "Si2–Ge3", "group": "GeH₃", "length_ang": 2.405, "bond_order": 0.9, "charge": 0.14, "angle_from_the_leaving_atom": 94}, {"atoms": "Si2–Ge4", "group": "GeH₃", "length_ang": 2.405, "bond_order": 0.9, "charge": 0.15, "angle_from_the_leaving_atom": 94}, {"atoms": "Si2–O6", "group": "O(O)", "length_ang": 1.714, "bond_order": 0.67, "charge": -0.57, "hydrogen_bonds_accepted": 0, "angle_from_the_leaving_atom": 71}], "other_changing_bonds": [{"atoms": "Ge5–O6", "length_ang": 2.579, "bond_order": 0.15}, {"atoms": "O6–O7", "length_ang": 1.625, "bond_order": 0.81}]}, {"point": "the products' complex", "molecules": "Ge₂SiH₆OF⁻ + GeH₄O + 3 H₂O", "free_energy_at_25_C_kJ_per_mol": {"ωB97M-V": -440.8, "PBE0-D3(BJ)": -422.2, "r²SCAN-D4": -435.4, "LC-ωPBE-D3(BJ)": -432.1, "ωB97M-V in C-PCM": -445.4}, "energy_without_thermal_terms_by_ωB97M-V_kJ_per_mol": -514.6, "centre": "Si2", "centre's_charge": 1.21, "centre's_neighbours": [{"atoms": "Si2–Ge5", "group": "GeH₃(O), which leaves", "length_ang": 4.419, "bond_order": 0, "charge": 0.81}, {"atoms": "Si2–F1", "group": "F", "length_ang": 1.655, "bond_order": 0.57, "charge": -0.6, "hydrogen_bonds_accepted": 0}, {"atoms": "Si2–Ge3", "group": "GeH₃", "length_ang": 2.405, "bond_order": 0.89, "charge": 0.12}, {"atoms": "Si2–Ge4", "group": "GeH₃", "length_ang": 2.406, "bond_order": 0.89, "charge": 0.12}, {"atoms": "Si2–O10", "group": "O", "length_ang": 1.593, "bond_order": 0.96, "charge": -1.02, "hydrogen_bonds_accepted": 3}]}], "barrier": {"at_25_C_kJ_per_mol": {"ωB97M-V": 38.6, "PBE0-D3(BJ)": 39.5, "r²SCAN-D4": 37.2, "LC-ωPBE-D3(BJ)": 46.5, "ωB97M-V in C-PCM": 43.3}, "range_over_the_methods_kJ_per_mol": 9.3, "that_range_as_percent_of_ωB97M-V's_barrier": 24, "by_ωB97M-V_it_runs": "from the separate reactants to held point 1", "its_parts_by_ωB97M-V_kJ_per_mol": {"energy_in_a_vacuum": -58.3, "the_continuum": 30.9, "zero_point_energy": 7.5, "thermal_enthalpy": -1.8, "minus_T_times_entropy": 60.3}, "the_same_rise_by_the_structures'_B3LYP-D4_kJ_per_mol": 44.8}, "rates": [{"celsius": 25, "barrier_by_ωB97M-V_kJ_per_mol": 38.6, "log10_of_the_rate_per_second_with_1_mol_per_L_of_etchant": {"ωB97M-V": 6.0, "PBE0-D3(BJ)": 5.9, "r²SCAN-D4": 6.3, "LC-ωPBE-D3(BJ)": 4.6, "ωB97M-V in C-PCM": 5.2}, "log10_of_the_dilute_rate_constant_from_the_separate_reactants_by_ωB97M-V_L_per_mol_s": 6.0}, {"celsius": 80, "barrier_by_ωB97M-V_kJ_per_mol": 49.7, "log10_of_the_rate_per_second_with_1_mol_per_L_of_etchant": {"ωB97M-V": 5.5, "PBE0-D3(BJ)": 5.4, "r²SCAN-D4": 5.7, "LC-ωPBE-D3(BJ)": 5.0, "ωB97M-V in C-PCM": 4.8}}], "other_minima": [{"point": "intermediate 2", "what": "an adduct", "molecules": "Ge₃SiH₁₀OF⁻ + H₂O₂ + 2 H₂O", "free_energy_at_25_C_kJ_per_mol": {"ωB97M-V": -3.3, "PBE0-D3(BJ)": 0.8, "r²SCAN-D4": -3.9, "LC-ωPBE-D3(BJ)": 8.4, "ωB97M-V in C-PCM": -19.6}, "energy_without_thermal_terms_by_ωB97M-V_kJ_per_mol": -81.8, "centre": "Si2", "centre's_charge": 0.89, "centre's_neighbours": [{"atoms": "Si2–Ge5", "group": "GeH₃, which leaves", "length_ang": 2.405, "bond_order": 0.9, "charge": 0.14}, {"atoms": "Si2–F1", "group": "F", "length_ang": 1.828, "bond_order": 0.36, "charge": -0.64, "hydrogen_bonds_accepted": 1, "angle_from_the_leaving_atom": 90}, {"atoms": "Si2–Ge3", "group": "GeH₃", "length_ang": 2.531, "bond_order": 0.74, "charge": -0.01, "angle_from_the_leaving_atom": 92}, {"atoms": "Si2–Ge4", "group": "GeH₃", "length_ang": 2.406, "bond_order": 0.91, "charge": 0.16, "angle_from_the_leaving_atom": 118}, {"atoms": "Si2–O10", "group": "OH", "length_ang": 1.702, "bond_order": 0.69, "charge": -0.88, "hydrogen_bonds_accepted": 1, "angle_from_the_leaving_atom": 120}]}], "ways_into_side_wells": [{"from": "the reactants' complex", "to": "intermediate 2", "point": "saddle 2", "what": "Between the two ends of its descents, Si2–O10 forms and H26 moves from O10 to O7.", "unstable_mode_per_cm": "224i", "that_mode_mostly_changes": ["O7–H26", "O10–H26"], "free_energy_at_25_C_kJ_per_mol": {"ωB97M-V": 31.6, "PBE0-D3(BJ)": 35.3, "r²SCAN-D4": 31.7, "LC-ωPBE-D3(BJ)": 34.0, "ωB97M-V in C-PCM": 29.8}, "energy_without_thermal_terms_by_ωB97M-V_kJ_per_mol": -38.7, "centre": "Si2", "centre's_charge": 0.69, "centre's_neighbours": [{"atoms": "Si2–Ge5", "group": "GeH₃, which leaves", "length_ang": 2.394, "bond_order": 0.95, "charge": 0.21}, {"atoms": "Si2–F1", "group": "F", "length_ang": 1.748, "bond_order": 0.44, "charge": -0.66, "hydrogen_bonds_accepted": 0, "angle_from_the_leaving_atom": 95}, {"atoms": "Si2–Ge3", "group": "GeH₃", "length_ang": 2.396, "bond_order": 0.95, "charge": 0.21, "angle_from_the_leaving_atom": 119}, {"atoms": "Si2–Ge4", "group": "GeH₃", "length_ang": 2.395, "bond_order": 0.95, "charge": 0.21, "angle_from_the_leaving_atom": 118}, {"atoms": "Si2–O10", "group": "OH₂", "length_ang": 2.086, "bond_order": 0.31, "charge": -0.79, "hydrogen_bonds_accepted": 0, "angle_from_the_leaving_atom": 85}], "other_changing_bonds": [{"atoms": "O7–H26", "length_ang": 1.312, "bond_order": 0.34}, {"atoms": "O10–H26", "length_ang": 1.128, "bond_order": 0.51}], "other_imaginary_modes_counted_as_real_per_cm": ["76i"]}], "net_reaction": {"about": "That bond's reaction with the neutral reagent, between separate molecules in the continuum with no explicit water, each at 1 mol/L but for water, which is pure. The path's own products may differ from these, as by taking up water. Against eight measured equilibria, ωB97M-V's net reactions are 28 kJ/mol (109%) too favourable for the four in which HF replaces a borate's OH, and 6 (47%) off on average for the rest.", "smiles": "F[Si]([GeH3])([GeH3])[GeH3] + OO >> F[Si]([GeH3])([GeH3])[O][GeH3] + O", "free_energy_at_25_C_kJ_per_mol": {"ωB97M-V": -448.8, "PBE0-D3(BJ)": -426.3, "r²SCAN-D4": -438.0, "LC-ωPBE-D3(BJ)": -442.1, "CCSD(T)": -454.6, "ωB97M-V in C-PCM": -446.6}, "energy_without_thermal_terms_by_ωB97M-V_kJ_per_mol": -463.4}, "starts_in_the_search": 8345, "doubts": ["Some of these results are doubtful; see the notes after them."], "series": ["Si–GeH₃, with F or GeH₃ on the centre, in which what changes is the number of GeH₃ groups on the centre", "MF with three M′H₃ groups, one of which leaves, in which what changes is the elements M and M′", "Si(GeH₃)₂F–GeH₃ with each etchant"], "structures_ang": {"the separate cluster": ["F 1.258 -1.855 0.290", "Si 0.337 -0.497 0.077", "Ge -1.659 -1.155 -1.074", "Ge 1.637 1.043 -1.218", "Ge -0.161 0.382 2.250", "H -2.475 -2.159 -0.235", "H -1.324 -1.802 -2.434", "H -2.522 0.098 -1.321", "H 2.942 1.413 -0.484", "H 1.994 0.439 -2.591", "H 0.812 2.326 -1.440", "H 1.132 0.722 3.018", "H -0.990 1.671 2.082", "H -0.981 -0.627 3.080"], "the reactants' complex": ["F -1.878 2.770 1.377", "Si -0.974 1.355 1.235", "Ge -0.847 0.586 3.496", "Ge -2.425 0.085 -0.187", "Ge 1.073 2.155 0.290", "O 0.772 -1.385 -1.427", "O 0.098 -2.670 -1.603", "O 3.340 -1.937 -1.650", "O 0.041 0.044 -3.507", "O 0.445 -0.838 1.073", "H 0.618 0.391 3.940", "H -1.502 1.604 4.460", "H -1.578 -0.762 3.670", "H -2.170 -1.434 -0.148", "H -2.326 0.557 -1.654", "H -3.885 0.323 0.267", "H 1.026 3.693 0.119", "H 1.347 1.534 -1.093", "H 2.267 1.820 1.209", "H -0.808 -2.477 -1.304", "H 3.554 -1.847 -2.590", "H 2.355 -1.735 -1.590", "H -0.788 0.468 -3.240", "H 0.315 -0.495 -2.700", "H 0.608 -1.059 0.090", "H 1.325 -0.746 1.467"], "held point 1": ["F 1.751 -0.111 3.502", "Si 1.131 0.274 2.015", "Ge 2.581 1.938 1.086", "Ge 1.122 -1.758 0.733", "Ge -1.071 1.152 2.389", "O -0.442 0.498 -1.311", "O -0.479 1.865 -1.831", "O -2.171 -2.497 -2.410", "O -2.827 -0.304 -0.768", "O 0.245 -1.214 -3.103", "H 2.001 2.457 -0.245", "H 2.723 3.137 2.048", "H 3.986 1.362 0.811", "H -0.305 -2.148 0.308", "H 1.696 -2.897 1.607", "H 2.001 -1.632 -0.526", "H -2.137 0.038 2.343", "H -1.133 1.827 3.777", "H -1.414 2.205 1.319", "H 1.020 -1.662 -2.733", "H -1.892 0.071 -0.950", "H -1.300 -2.148 -2.706", "H -2.489 -1.802 -1.791", "H -2.852 -0.459 0.187", "H 0.237 2.297 -1.334", "H 0.016 -0.488 -2.417"], "intermediate 1": ["F 2.159 -0.641 2.066", "Si 1.018 -0.206 0.752", "Ge 2.805 0.974 -0.337", "Ge 0.704 -2.558 0.345", "Ge -0.338 0.972 2.348", "O -0.188 0.085 -0.650", "O -0.368 1.511 -0.898", "O -3.095 1.764 -0.579", "O -2.726 -0.955 -0.613", "O 0.713 -0.756 -3.097", "H 4.106 0.128 -0.331", "H 2.550 1.362 -1.814", "H 3.170 2.288 0.401", "H -0.261 -2.956 -0.796", "H 0.179 -3.256 1.626", "H 2.063 -3.232 0.028", "H 0.173 2.412 2.616", "H -1.830 1.111 1.963", "H -0.314 0.268 3.731", "H 0.378 -0.476 -2.210", "H -1.774 -0.686 -0.600", "H -3.176 0.781 -0.529", "H -3.256 2.069 0.327", "H -2.865 -1.419 0.226", "H -1.342 1.637 -0.753", "H 1.512 -0.222 -3.221"], "the products' complex": ["F 3.207 -0.329 -0.425", "Si 1.763 0.417 -0.113", "Ge 2.117 1.594 1.954", "Ge 1.456 1.929 -1.961", "Ge -2.610 1.045 -0.141", "O -1.697 -0.116 -1.198", "O 0.523 -3.256 -0.565", "O -0.613 -1.139 2.339", "O -2.229 -2.850 -1.113", "O 0.599 -0.665 -0.009", "H 2.450 0.634 3.119", "H 0.848 2.380 2.354", "H 3.273 2.618 1.857", "H 2.696 2.822 -2.198", "H 0.259 2.872 -1.708", "H 1.174 1.171 -3.280", "H -3.693 1.640 -1.054", "H -3.229 0.256 1.029", "H -1.624 2.109 0.369", "H 0.696 -3.722 0.266", "H -1.534 -0.872 2.205", "H -0.170 -0.949 1.468", "H -1.305 -3.114 -0.911", "H -2.170 -1.868 -1.162", "H -0.808 -0.321 -0.780", "H 0.622 -2.286 -0.342"], "intermediate 2": ["F 0.508 -0.689 -1.769", "Si 0.790 0.556 -0.459", "Ge 1.197 2.152 1.462", "Ge 2.918 1.080 -1.452", "Ge -1.138 1.792 -1.194", "O -0.416 -3.152 -1.627", "O -0.213 -3.253 -0.201", "O -2.630 -2.736 0.783", "O -1.798 -0.470 2.049", "O 0.608 -0.676 0.702", "H 2.470 1.842 2.321", "H 1.401 3.656 1.083", "H 0.071 2.223 2.547", "H 3.133 0.597 -2.911", "H 3.166 2.609 -1.450", "H 4.076 0.468 -0.620", "H -0.783 3.288 -1.397", "H -2.248 1.775 -0.109", "H -1.813 1.317 -2.508", "H -0.106 -2.227 -1.802", "H -2.422 -1.912 1.295", "H -2.942 -3.377 1.441", "H -0.899 -0.477 1.639", "H -2.228 0.312 1.668", "H 0.435 -1.575 0.345", "H -1.139 -3.122 0.164"]}, "notes_on_the_results": {"doubts": ["For held point 1: a further imaginary mode of 100i cm⁻¹ remained, though it was pushed along that mode and relaxed again.", "A side branch leads to intermediate 2, with another of the molecules bound to the centre. By our calculation of a like case, in which that molecule is the etchant, breaking the named bond from there, or one like it, is easier than returning to the path. That rival reaction may well be the main one, and the barrier leaves its branch out.", "The highest point of the climb is held point 1, and no saddle, so the barrier is only a rough one."]}, "run_times": ["search by a learned potential (OrbMol-v2) plus a model of solvation (26 atoms): 1,023 s on 32 vCPUs (Intel Xeon).", "convergence of saddles, with the descents to their ends, by B3LYP-D4 in C-PCM water, in PySCF, 8 runs (26 atoms): 256 to 1,727 s each on 16 vCPUs (AMD EPYC, Intel Xeon).", "relaxation of the lowest candidates by B3LYP-D4 in C-PCM water, in PySCF, 5 runs (26 atoms): 152 to 566 s each on 16 vCPUs (AMD EPYC).", "vibrations by B3LYP-D4 in C-PCM water, in PySCF, 8 runs (26 atoms): 555 to 902 s each on 32 vCPUs (AMD EPYC, Intel Xeon).", "def2-TZVPD single points in PySCF, in four functionals in SMD water, and in ωB97M-V also in C-PCM and a vacuum, 12 runs (26 atoms): 530 to 1,048 s each on 8 vCPUs (AMD EPYC, Intel Xeon).", "search by a learned potential (OrbMol-v2) plus a model of solvation, 5 runs (12 to 26 atoms): 29 to 1,108 s each on 16 vCPUs (AMD EPYC).", "relaxed scan of a bond by B3LYP-D4 in C-PCM water, in PySCF (26 atoms): 612 s on 16 vCPUs (AMD EPYC).", "relaxation of the lowest candidates by B3LYP-D4 in C-PCM water, in PySCF, 2 runs (14 to 15 atoms): 53 to 250 s each on 8 vCPUs (AMD EPYC).", "vibrations by B3LYP-D4 in C-PCM water, in PySCF, 2 runs (14 to 15 atoms): 183 to 313 s each on 16 vCPUs (AMD EPYC, Intel Xeon).", "relaxation of the lowest candidates by B3LYP-D4 in C-PCM water, in PySCF, 4 runs (3 to 12 atoms): 17 to 139 s each on 4 vCPUs (AMD EPYC).", "vibrations by B3LYP-D4 in C-PCM water, in PySCF, 4 runs (3 to 12 atoms): 7 to 170 s each on 4 vCPUs (AMD EPYC).", "search by a learned potential (OrbMol-v2) plus a model of solvation, with no result as it stopped with an error: 42 s on 16 vCPUs (Intel Xeon).", "def2-TZVPD single points in PySCF, in four functionals in SMD water, and in ωB97M-V also in C-PCM and a vacuum, 6 runs (3 to 15 atoms): 18 to 248 s each on 4 vCPUs (AMD EPYC, Intel Xeon).", "search by a learned potential (OrbMol-v2) plus a model of solvation, 2 runs (3 to 4 atoms): 10 to 60 s each on 4 vCPUs (AMD EPYC)."]}